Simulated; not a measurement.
{"formula": "Zr6Pb2O", "space_group": "P4/mnc", "property": "surface energy and work function", "of": {"face": "(1 0 1)", "terminations": ["O, with Zr at 1.18 Å beneath it as cut", "Zr, with ZrPb at 0.12 Å beneath it as cut"]}, "method": {"name": "r²SCAN on a slab", "program": "dft", "known_error": "In our r²SCAN tests, work functions were 0.2 eV too low on average and up to 0.7 (37 faces of 16 crystals), and five elements' mean surface energies within 21% of measurement; compounds' are untested."}, "notes": ["The surface stress is rough: in our test on one face of a metal, it went from 0.8 to 1.9 N/m with the mesh and the thickness.", "The slab's two sides differ, so its energy and stress are their means, and any pair of numbers is in the order of the terminations.", "The slab is bare and stoichiometric. A learned potential (PET-OMat) chose its cut and starting positions, from which r²SCAN relaxed it, with its middle held. A reconstruction may have been missed, and no other thickness was tried.", "The values leave out spin–orbit coupling."], "caution": "Some of these results are doubtful; see the notes after them.", "structure": {"cell": {"a": 6.163, "c": 9.726}, "sites": [["Zr", "4e", 0, 0, 0.2497], ["Zr", "8h", 0.2261, 0.2869, 0], ["Pb", "4d", 0, 0.5, 0.25], ["O", "2a", 0, 0, 0]], "relaxed_in": "r²SCAN", "starting_structure": "a calculated one from the Alexandria database", "slab": {"atoms": 36, "thickness_A": 10.4, "surface_cell": {"a": 6.16, "b": 11.51, "gamma": 90.0}}}, "values": {"mean_surface_energy_J_per_m2": 1.24, "work_function_eV": [3.94, 4.02], "mean_tensile_surface_stress_averaged_over_directions_N_per_m": 0.9, "outer_atoms_move_out_from_slab_middle_A": [{"O": -0.45}, {"Zr": -0.16}]}, "ground_state": {"method": "r²SCAN", "program": "dft", "energy_above_hull_meV_per_atom": 124, "magnetic_order": "none"}, "notes_on_the_results": {"notes": ["The cut breaks 16.9 Zr–Pb (3.08 to 3.45 Å), 16.9 Zr–Zr (3.18 to 3.31 Å) and 8.5 Zr–O (2.25 to 2.43 Å) bonds per nm², for the two new faces together.", "Another cut of this face, which the learned potential puts about as low or lower, wasn't calculated to the end or failed a check."]}, "run_times": {"this_property": ["The learned potential PET-OMat, first guess at the structure, which DFT may not use (18 atoms): 12 s on 4 vCPUs (Intel Xeon).", "The learned potential PET-OMat, screening and relaxations of candidate slabs, 3 runs (at most 112 atoms): from 36 s (1 face) to 5.3 min (12 faces) on 16 vCPUs (AMD EPYC), summing to 7.1 min.", "r²SCAN relaxation in a fixed cell, 3 runs (36 atoms, 24 k-points, cell with vacuum): from 65 s (6 steps) to 5.5 min (16 steps) on 16 vCPUs, summing to 8.3 min.", "r²SCAN relaxation in a fixed cell (36 atoms, 36 k-points, cell with vacuum, 5 steps): 3.4 min on 4 vCPUs (Intel Xeon Platinum 8259CL).", "r²SCAN single point (36 atoms, 45 k-points, cell with vacuum): 75 s on 16 vCPUs (AMD EPYC).", "r²SCAN single point, 4 runs: from 37 s (18 atoms, 567 k-points) to 8.0 min (18 atoms, 585 k-points) on 4 vCPUs, summing to 16 min.", "r²SCAN single point, 2 runs (36 atoms, cell with vacuum): 4 s (45 k-points) and 5 s (54 k-points) on one H100 GPU.", "Together these used 5.8 vCPU-hours and 9 s of an H100.", "These runs were for 4 cuts of its faces together."]}}